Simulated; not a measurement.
{"film": "amorphous In–Ga–Zn oxide (In:Ga:Zn = 10:1:1)", "defect": "an oxygen vacancy", "series": "Oxygen vacancies in amorphous In–Ga–Zn oxide (In:Ga:Zn = 10:1:1), from site to site", "method": "Plane-wave PAW DFT in our DFT code, at the one k-point (¼, ¼, ¼) and at the film's own fixed lattice. r²SCAN found the structures, with the middle of a smooth cutoff at 330 eV in the searches and then at 540 eV. HSE06, DD-PBE0 and HISS are single points at those structures, at 510 eV. DD-PBE0 has 1/ε∞ = 0.25 of exact exchange, by the film's calculated ε∞, and HISS is a double range-separated hybrid. An even number of electrons was relaxed without spin, and then tested for a lower magnetic state in r²SCAN, but in the hybrids only at saddles with a narrow gap. \"HSE06, relaxed\" is no single point, but has each structure converged again in HSE06. At each charge DFT relaxed starting structures about the site, and for a full shell that stayed there a learned potential proposed more. The lowest form at the site was taken, which needn't be the lowest in the cell. Where hops were searched, it then settled, step by step, into any lower minimum that it reaches with its electrons kept, either over less than 0.2 eV or, if that minimum is no hop away, by a way no higher than its lowest hop. Values are for the settled form unless they say otherwise. A vacancy lies at that O site of the perfect film which is left over when all O are matched to those by the least movement, so it can move while trapped electrons stay on some of the same metals. An ionised one often settles at another site, and its main level then includes that move. Annealing, which wasn't done, would let an ionised one find lower sites and the glass close up further about it, and so raise its levels. A formation energy has the Fermi level at the conduction edge, counts O from ½O₂ and H from ½H₂ at rest, and has Kumagai and Oba's correction for a charge's images. A level (q/q′) is the Fermi level at which those charges tie. Levels are counted from the same method's conduction edge in the perfect cell, with its atoms at rest, so a negative one is in the gap and a positive one in the band. That edge is at Γ, from a 2×2×2 mesh. Electrons that spread over more than a quarter of the atoms are the band's, and give no value. Atoms' shares and charges, lengths and harmonic wavenumbers are r²SCAN's. A free energy adds the ideal gas and three modes for each atom that comes or goes, and no other change in the film's vibrations or edges. To see whether the glass itself had relaxed, each full shell's form was undone, with any missing O put back in the best of up to 25 holes. A form one hop away wasn't, and may include such a gain. It's the end of one of the lowest few hops, and others may end lower. In, Ga and Zn count as bonded to O within 2.65, 2.35 and 2.5 Å, and to H within 2.45, 2.2 and 2.25. A bond to O is broken or made if it passes that by 0.15 Å on both sides. Coordinates are in Å from the O, the vacant site, the H or the middle of two H.", "film's_making": "The film is modelled by 7 cubic, periodic and stoichiometric cells of 177 atoms, with no surface and no hydrogen of their own. A learned potential cooled each from a melt, at 30 K/ps from 1,900 to 700 K, at no pressure. Most compositions were cooled more slowly, but those like this one then tend to crystallise. 1 more of this film's cells was dropped for beginning to crystallise. r²SCAN relaxed the cells to zero pressure, though a cube keeps a shear stress of about 1 GPa, and aged them: it put a vacancy (neutral, and +2) or a proton at each O, or a hydride beside each metal atom, relaxed, undid that and relaxed again, and kept any form that was over 0.04 eV lower with no O–O or metal–metal bond. A wider search can still find lower ones. A sputtered or ALD film isn't made so, and its structure may differ.", "known_errors": "At 34 sites r²SCAN's search was repeated with twice the effort and another seed. Of their 60 forms, 49 kept their energy within 0.05 eV. Seven came out lower, by up to 0.4 eV (about 30% of r²SCAN's gap), and four higher, by up to 0.75. Forms in five compositions were relaxed again in cells eight times as large, in r²SCAN at the lower cutoff and with no new search. Some bare vacancies then gave their electrons to the band, and fell by 0.4 to 1.5 eV (30% of r²SCAN's gap or more), so the small cell can hold forms that a film wouldn't. They were all three neutral ones whose filled level lay within 0.3 eV of the conduction edge, three of 13 from there to 0.7, and seven of nine at +1 within 0.6, but none of 13 deeper forms. With electrons kept at the defect, 39 levels moved by 0.05 eV (root mean square; 4% of that gap), and 81 formation energies by 0.06, but 20 others, in which more than five atoms move over 0.5 Å, by 0.18 (15%). At the same structures, 16 r²SCAN levels differed in VASP by 0.04 eV, and 40 formation energies by 0.07 (root mean squares; 3 and 5% of the gap). From each method's conduction edge, 29 levels lay on average 0.57 eV higher in r²SCAN than in the RPA with G₀W₀'s edge, and 0.40 higher in HSE06 (19 and 14% of G₀W₀'s gap). DD-PBE0's and HISS's differed from the RPA's by 2 and 5% of it (root mean squares), though their gaps are 17% wider. Where the ionised vacancy barely stays at its site, how far it settles depends on the search. ", "lab_check": "We found no measured thermodynamic level or formation energy of this defect in an amorphous film, so those and their trends with composition are unchecked. In crystalline ZnO, each method makes the vacancy deep, with no stable +1 charge, as is observed. Its filled level's depth there was 32% (1.0 eV) less than its absorption peak's energy in HSE06, which misses our bar of 0.8 eV, and 9 to 11% less in DD-PBE0 and HISS. With no bar set, 53 neutral vacancies' filled levels in amorphous InGaZnO₄ were compared with the mean optical depths of states in two sorts of transistor, which were put down to vacancies only by comparison with DFT. On average HSE06's were 17 and 31% too shallow, DD-PBE0's 36 and 13% too deep, and HISS's within 15%. HSE06's gap of amorphous InGaZnO₄ is 21% under measured ones, and DD-PBE0's and HISS's are 8 to 9% over.", "cell": {"atoms": "In60 Ga6 Zn6 O105", "side_Å": 13.31, "film's_density_g/cm³": 6.57}, "site": "cell 6, site 125 (In4), an O that was chosen at random, apart from its cell's others", "that_O_in_the_perfect_film": {"its_metals_(and_how_many_O_each_has)": "In at 2.10 Å (5 O), In at 2.16 Å (6 O), In at 2.18 Å (5 O), In at 2.27 Å (5 O)", "Bader_charge_e": -1.3, "electron's_potential_energy_over_the_mean_at_O_eV": -0.26, "atoms_within_3.5_Å_xyz": "O 0.00 0.00 0.00; In -2.07 0.21 -0.25; In 1.26 1.15 1.32; In 0.29 -1.96 0.93; In 1.43 -0.42 -1.71; O 2.44 0.99 -0.51; O 0.94 -0.74 2.53; O 1.41 -2.32 -0.84; O -2.18 0.24 1.91; O -0.12 0.20 -2.93; O -1.79 -2.38 1.02; O -2.20 2.22 -0.86; O -2.59 -1.23 -1.57; O 1.01 3.17 0.59"}, "cell's_gap_eV": {"r²SCAN": 1.04, "HSE06": 2.03, "DD-PBE0": 2.72, "HISS": 2.94, "HSE06, relaxed": 2.1}, "calculated_static_permittivity_in_the_correction": 14.6, "charges": [{"charge": "+2", "starting_structures": "27, of which 9 went to another place or bonding", "film's_change": {"furthest_move": "O by 1.53 Å", "move_over_0.5_Å": "15 O, 7 In and 1 Zn", "bonds_broken": "13 In–O and 4 Zn–O", "bonds_made": "13 In–O and 2 Zn–O"}, "atoms_within_3.5_Å_xyz": "O -1.02 0.75 1.04; O -0.28 -0.53 -1.83; In 1.17 1.13 1.26; In -2.00 0.39 -0.85; In 0.18 -2.35 0.67; O 1.12 -0.93 2.00; O 2.27 0.87 -0.59; In 1.78 -0.72 -1.90; In -0.76 -0.37 2.85; O 1.66 -2.49 -0.77; O -1.68 -2.08 1.89; O 1.03 3.15 0.55; O -2.75 -1.51 -1.33", "formation_energy_eV": {"r²SCAN": 1.46, "HSE06": 1.56, "DD-PBE0": 2.18, "HISS": 2.56, "HSE06, relaxed": 1.61}, "of_which_the_images'_correction_in_r²SCAN_eV": 0.28, "a_lower_form_one_hop_away": {"hop": "the vacancy moves", "barrier_in_r²SCAN_eV": 0.41, "formation_energy_eV": {"r²SCAN": 1.29, "HSE06": 1.24, "DD-PBE0": 1.86, "HISS": 2.09, "HSE06, relaxed": 1.23}}}, {"charge": "+1", "starting_structures": "4, of which 4 gave electrons to the conduction band", "no_form": "r²SCAN found none here, and the hybrids weren't tried."}, {"charge": "0", "starting_structures": "35, of which 9 gave electrons to the conduction band", "trapped_electrons": {"of_the_highest_filled_level": "In with 3 O has 19% (and gains 0.74 e), In with 4 O has 6% (and gains 0.24 e), In with 5 O has 6% (and gains 0.19 e)", "closest_of_those_metals": "In–In at 2.92 Å, against 3.42 in the perfect film"}, "film's_change": {"furthest_move": "Ga by 1.05 Å", "move_over_0.5_Å": "1 Ga, 3 O and 1 In", "bonds_broken": "2 In–O and 1 Ga–O", "bonds_made": "3 In–O and 1 Ga–O"}, "atoms_within_3.5_Å_xyz": "In -1.33 0.04 -0.29; In 1.18 1.14 1.34; In 0.36 -1.99 0.96; O 2.24 0.92 -0.54; In 1.60 -0.61 -1.82; O -0.13 0.05 -2.74; O 0.97 -0.69 2.47; O -2.16 0.27 1.78; O -1.94 1.96 -0.80; O 1.49 -2.40 -0.80; O -1.72 -2.40 1.10; O -2.59 -1.19 -1.43; O 1.00 3.17 0.55", "trapped_electrons'_Kohn–Sham_level_eV": {"r²SCAN": -0.28, "HSE06": -0.77, "DD-PBE0": -1.41, "HISS": -1.26, "HSE06, relaxed": -0.81}, "formation_energy_eV": {"r²SCAN": 3.7, "HSE06": 3.43, "DD-PBE0": 3.46, "HISS": 3.88, "HSE06, relaxed": 3.4}}], "level_(+2/0)_from_the_conduction_edge_eV": {"r²SCAN": 1.12, "HSE06": 0.94, "DD-PBE0": 0.64, "HISS": 0.66, "HSE06, relaxed": 0.9}, "that_level_with_the_lower_forms_one_hop_away_eV": {"r²SCAN": 1.2, "HSE06": 1.1, "DD-PBE0": 0.8, "HISS": 0.89, "HSE06, relaxed": 1.09}, "stable_charge_at_the_conduction_edge,_before_any_hop": {"r²SCAN": "+2", "HSE06": "+2", "DD-PBE0": "+2", "HISS": "+2", "HSE06, relaxed": "+2"}, "those_methods_agree_on_it": true, "notes": ["At charge +2, the film doesn't go back once the defect is undone, but in r²SCAN stays 0.22 eV over where it began.", "At charge 0, in r²SCAN, the highest filled level lies over the conduction edge or within 0.3 eV of it, so in a larger cell the band may take its electrons.", "At charge 0, r²SCAN's search found a way under 0.2 eV high on which it gives electrons to the conduction band."], "note_on_the_runs": "A run of rough relaxations has up to four, with the time of all and the steps of the longest.", "run_times": ["rough r²SCAN relaxations of a search, in our DFT code, 25 runs (176 to 177 atoms): 35 to 659 s each on 8 vCPUs (AMD EPYC, Intel Xeon).", "relaxations with a learned potential, and not DFT, 2 runs (176 atoms): 8 to 11 s each on one shared H100.", "rough r²SCAN relaxations of a search, in our DFT code, 18 runs (176 to 177 atoms): 90 to 1,415 s each on 4 vCPUs (AMD EPYC, Intel Xeon).", "r²SCAN relaxation and single point, in our DFT code, 3 runs (176 to 177 atoms): 193 to 260 s each on 8 vCPUs (AMD EPYC).", "single points in HSE06, DD-PBE0, HISS, with the search for lower states, in our DFT code, 2 runs (176 atoms): 47 to 48 s each on one H100.", "HSE06 relaxation and single point, in our DFT code, 2 runs (176 atoms): 26 s each on one H100.", "the molecule O₂ in each method, in our DFT code (2 atoms): 82 s on one H200.", "r²SCAN force constants by finite differences, in our DFT code (177 atoms): 222 s on 8 vCPUs (AMD EPYC).", "r²SCAN relaxation and single point, in our DFT code (177 atoms): 12 s on one H200.", "single points in HSE06, DD-PBE0, HISS, with the search for lower states, in our DFT code (177 atoms): 38 s on one H200.", "HSE06 relaxation and single point, in our DFT code (177 atoms): 21 s on one H200.", "single points in r²SCAN, HSE06, DD-PBE0, HISS, with the search for lower states, in our DFT code (177 atoms): 131 s on one H200.", "single points in HSE06, with the search for lower states, in our DFT code (177 atoms): 39 s on one H200."]}